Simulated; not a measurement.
{"formula": "W3Te2Se4", "space_group": "P-6m2", "property": "phonon spectrum", "method": {"name": "harmonic phonons by finite displacements in r²SCAN+rVV10", "program": "Our DFT code for the forces and phonopy 4.13 for the interpolation, with our own scripts for the force constants and sums", "known_error": "In our tests of r²SCAN, 11 of 136 crystals with a measured structure had an imaginary mode, and in 7 crystals whose lowest mode was at 20i to 73i cm⁻¹, VASP's lay within 9 cm⁻¹ of it."}, "notes": ["The force constants are from frozen waves at 4 distinct wavevectors, on a superlattice that is at least 6 Å across.", "The LO–TO splitting is from Born charges and ε∞ found by perturbation theory in our DFT code with r²SCAN.", "The zone's boundary is listed only where a wave doubles the cell.", "The dispersion's lines are in the reciprocal axes of the conventional cell, and run from Γ up to the wave that doubles the primitive cell. A point with * is interpolated, which is least sure for the lowest branches, and can make a real mode imaginary. At ζ = 0 the longitudinal modes have their shift for that direction. On a superlattice under 10 Å across, a low mode with * can be off by half or more, as one was in our test of HfVGe.", "A negative frequency is an imaginary one.", "The values leave out spin–orbit coupling.", "The remaining notes are on the crystal's structure and ground state.", "Without spin–orbit coupling, a narrow gap in r²SCAN+rVV10 of a compound of Sb, Te, Hg or Tl can be too wide as well as too narrow.", "With spin–orbit coupling a gap in r²SCAN+rVV10 is usually too narrow, so it needn't be nearer the real one than the gap without."], "caution": "Some of these results are doubtful; see the notes after them.", "structure": {"cell": {"a": 3.373, "c": 20.91}, "sites": [["W", "1a", 0, 0, 0], ["W", "2h", "1/3", "2/3", 0.3295], ["Te", "2h", "1/3", "2/3", 0.0893], ["Se", "2g", 0, 0, 0.251], ["Se", "2g", 0, 0, 0.4079]], "relaxed_in": "r²SCAN+rVV10", "starting_structure": "a calculated one from the Alexandria database"}, "values": {"has_imaginary_modes": true, "most_imaginary_frequency_cm-1": -8, "most_imaginary_at": "A", "highest_frequency_cm-1": 302, "optical_frequencies_at_gamma_cm-1": [6, 6, 19, 19, 29, 30, 125, 125, 171, 171, 172, 172, 184, 202, 202, 242, 242, 242, 242, 250, 251, 252, 301, 302], "frequencies_at_zone_boundary_cm-1": {"A": [-8, -8, 12, 12, 15, 18, 18, 18, 34, 125, 125, 171, 171, 172, 172, 184, 202, 202, 242, 242, 242, 242, 250, 251, 252, 302, 302], "M": [75, 82, 94, 95, 114, 117, 119, 128, 129, 146, 168, 187, 187, 189, 203, 205, 207, 215, 221, 222, 227, 233, 233, 249, 249, 258, 260], "L": [75, 82, 94, 95, 115, 116, 120, 128, 129, 146, 168, 187, 187, 189, 203, 204, 207, 215, 221, 222, 227, 233, 233, 249, 249, 258, 260]}, "dispersion_cm-1": {"(ζ, 0, 0)": {"ζ = 0": [0, 0, 0, 6, 6, 19, 19, 29, 30, 125, 125, 171, 171, 172, 172, 184, 202, 204, 242, 242, 242, 242, 250, 251, 252, 301, 302], "ζ = 1/4*": [58, 65, 66, 69, 72, 73, 78, 96, 97, 136, 159, 171, 179, 180, 195, 195, 202, 218, 222, 223, 237, 238, 238, 261, 262, 275, 276], "ζ = 1/2": [75, 82, 94, 95, 114, 117, 119, 128, 129, 146, 168, 187, 187, 189, 203, 205, 207, 215, 221, 222, 227, 233, 233, 249, 249, 258, 260]}, "(ζ, ζ, 0)": {"ζ = 0": [0, 0, 0, 6, 6, 19, 19, 29, 30, 125, 125, 171, 171, 172, 172, 184, 202, 204, 242, 242, 242, 242, 250, 251, 252, 301, 302], "ζ = 1/3*": [71, 112, 119, 120, 122, 126, 127, 132, 132, 158, 169, 173, 197, 200, 201, 201, 204, 204, 206, 219, 222, 234, 235, 242, 242, 260, 261], "ζ = 1/2": [75, 82, 94, 95, 114, 117, 119, 128, 129, 146, 168, 187, 187, 189, 203, 205, 207, 215, 221, 222, 227, 233, 233, 249, 249, 258, 260]}, "(0, 0, ζ)": {"ζ = 0": [0, 0, 0, 6, 6, 19, 19, 29, 30, 125, 125, 171, 171, 172, 172, 184, 202, 202, 242, 242, 242, 242, 250, 251, 252, 302, 302], "ζ = 1/4*": [-7, -7, 8, 10, 10, 18, 18, 24, 33, 125, 125, 171, 171, 172, 172, 184, 202, 202, 242, 242, 242, 242, 250, 251, 252, 302, 302], "ζ = 1/2": [-8, -8, 12, 12, 15, 18, 18, 18, 34, 125, 125, 171, 171, 172, 172, 184, 202, 202, 242, 242, 242, 242, 250, 251, 252, 302, 302]}}, "density_of_states": {"bin_width_cm-1": 20, "percent_of_modes": [0, 2, 3, 7, 8, 10, 6, 3, 8, 9, 17, 13, 8, 7, 1, 0], "percent_imaginary": "<0.1"}, "mean_frequency_cm-1": null, "zero_point_energy_meV_per_atom": null, "vibrational_entropy_J_per_K_mol_atoms": null, "isochoric_heat_capacity_J_per_K_mol_atoms": null}, "ground_state": {"method": "r²SCAN+rVV10", "program": "our DFT code", "energy_above_hull_meV_per_atom": 50, "magnetic_order": "none"}, "notes_on_the_results": {"notes": ["There are imaginary modes at 1 of the 4 wavevectors that were calculated. The lowest calculated mode is 8i cm⁻¹ at A. It has 50% of its kinetic energy on W, 34% on Se and 16% on Te, and moves the atoms mostly perpendicular to c. So the crystal would probably distort at 0 K, unless zero-point motion prevents it. Heat can make such a structure stable, which harmonic phonons can't show.", "The optical frequencies at Γ are without the shift of the longitudinal modes, which takes none above the highest.", "The sums over the modes don't count as values, since they need every mode to be real. With every imaginary mode taken as a real one of the same size, the sums over the zone give a mean frequency of 173 cm⁻¹, a zero-point energy of 32.2 meV per atom, and at 298 K an entropy of 32.9 and a heat capacity of 23.4 J/(K·mol of atoms)."]}, "run_times": {"this_property": ["Our DFT code, r²SCAN+rVV10 single point (9 atoms, 200 k-points): 21 s on 4 vCPUs (AMD EPYC).", "Our DFT code, r²SCAN+rVV10 single point, 33 runs: from 10 s (9 atoms, 200 k-points) to 37 s (18 atoms, 100 k-points) on 16 vCPUs, summing to 13 min.", "Our DFT code, r²SCAN DFPT permittivity and Born charges with their ground state (9 atoms, 162 k-points, further k-points of its own for the field's response): 37 s on 16 vCPUs (AMD EPYC).", "phonopy, phonon spectrum and thermal properties from given force constants (9 atoms): 2 s on 4 vCPUs (AMD EPYC).", "phonopy, phonon density of states from given force constants (9 atoms): 2 s on 4 vCPUs (AMD EPYC).", "phonopy, phonon dispersion from given force constants (9 atoms): 2 s on 4 vCPUs (AMD EPYC).", "Together these used 3.8 vCPU-hours."]}}